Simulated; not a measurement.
{"formula": "NaGaSi2O6", "space_group": "C2/c", "property": "band gap under pressure", "method": {"name": "r²SCAN, from cells of slightly less and more volume with the shape and atoms relaxed, at 0 K", "program": "dft", "known_error": "In our tests of r²SCAN on nine mostly stiff crystals without moments, the gap's dE/d ln V was on average 1.0 eV from the measured one and its dE/dP 7 meV per GPa, though a soft crystal's error per GPa can be many times that."}, "notes": ["The remaining notes are on the crystal's structure and ground state.", "The gap in r²SCAN is typically 20 to 30% too narrow, by our tests."], "structure": {"cell": {"a": 9.566, "b": 8.696, "c": 5.277, "beta": 107.73}, "sites": [["Na", "4e", 0, 0.2001, 0.25], ["Ga", "4e", 0, 0.5976, 0.25], ["Si", "8f", 0.2087, 0.0913, 0.7668], ["O", "8f", 0.1121, 0.4215, 0.1341], ["O", "8f", 0.1408, 0.2592, 0.6965], ["O", "8f", 0.1472, 0.0098, 0.9914]], "relaxed_in": "r²SCAN", "starting_structure": "a measured one from the Crystallography Open Database"}, "values": {"gap_slope_with_pressure_meV_per_GPa": 63.7, "gap_slope_with_log_volume_eV": -8.05, "least_direct_gap_slope_with_log_volume_eV": -9.44, "hydrostatic_bulk_modulus_GPa": 126}, "measured": ["Measured: bulk modulus 122 GPa (clinopyroxene, 300 K)."], "ground_state": {"method": "r²SCAN", "program": "dft", "energy_above_hull_meV_per_atom": 0, "band_gap_eV": 5.32, "magnetic_order": "none"}, "notes_on_the_results": {"notes": ["With 2% less and more volume (steps of 0.02 in ln V), and the shape and atoms relaxed, the pressure changes by +2.63 and −2.42 GPa, which is a bulk modulus of 126 GPa. Each 1% of volume changes a by 0.39%, b by 0.37% and c by 0.33%, and the angles too.", "The r²SCAN gap changes by +160 meV when squeezed and by −162 meV when stretched, so dE/d ln V is −8.05 eV and dE/dP is 63.7 meV per GPa.", "The least direct gap changes by +189 meV when squeezed and by −189 meV when stretched, so its dE/d ln V is −9.44 eV and its dE/dP is 74.7 meV per GPa."]}, "run_times": {"this_property": ["r²SCAN relaxation in a fixed cell, 9 runs (20 atoms, 175 k-points): from 14 s (2 steps) to 26 s (5 steps) on 16 vCPUs (AMD EPYC), summing to 3.0 min.", "r²SCAN single point with band energies, 3 runs (20 atoms): from 7 s (45 k-points, bands at 59 k-points) to 9 s (48 k-points, bands at 57 k-points) on 16 vCPUs (AMD EPYC), summing to 24 s.", "Together these used 54 vCPU-minutes."]}}